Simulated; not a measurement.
{"formula": "K2PrIO6", "space_group": "Fm-3m", "property": "effective masses", "method": {"name": "r²SCAN without spin–orbit coupling or phonons, as the bare bands' conductivity masses, averaged over each edge's carriers at 300 K", "program": "Our DFT code and BoltzTraP2 26.3.1", "known_error": "We have no test with 4f electrons in the core, and in our tests against HSE06 with spin–orbit coupling, r²SCAN's mean masses were 8% off for the electrons of 12 semiconductors and 13% off for the holes of nine, which were mostly too light."}, "notes": ["The distance to the next band is the least at one k-point, among the states within 0.1 eV of the edge.", "Real 4f levels, which are left out, can lie within the gap, and then take the place of a band edge.", "The remaining notes are on the crystal's structure and ground state.", "Pr is calculated as trivalent, with its 4f electrons held in the core, so their moment and levels are left out. Its PAW file is pslibrary's, regenerated with an added f projector that was set by agreement with VASP.", "Pr's filled 4f level can really lie above the anions' bands, and narrow the gap greatly.", "The gap in r²SCAN is usually too narrow, unless a real 4f level lies inside it.", "The ground state's values with spin–orbit coupling are our DFT code's without it, plus the changes that VASP finds in r²SCAN, since our DFT code can't add it with our PAW files that hold 4f electrons in the core."], "structure": {"cell": {"a": 8.457}, "sites": [["K", "8c", 0.25, 0.25, 0.25], ["Pr", "4a", 0, 0, 0], ["I", "4b", 0.5, 0.5, 0.5], ["O", "24e", 0.2777, 0, 0]], "relaxed_in": "r²SCAN", "starting_structure": "a calculated one from the Alexandria database"}, "values": {"electron_mass_mₑ": 0.47, "electron_density_of_states_mass_mₑ": 0.96, "effective_density_of_conduction_states_at_300_K_per_cm3": 2.4e+19, "conduction_bottom_at": "X", "distance_to_the_next_conduction_band_eV": 2.77, "hole_mass_mₑ": 2.9, "hole_density_of_states_mass_mₑ": 11, "effective_density_of_valence_states_at_300_K_per_cm3": 9e+20, "valence_top_at": "Γ", "distance_to_the_next_valence_band_eV": 0.0}, "ground_state": {"method": "r²SCAN", "program": "our DFT code", "energy_above_hull_meV_per_atom": 0, "magnetic_order_without_4f_moments": "none"}, "notes_on_the_results": {"notes": ["Three bands meet at the valence top, to within 5 meV."]}, "run_times": {"this_property": ["Our DFT code, r²SCAN single point with band energies, 3 runs (10 atoms, 4×4×4 k-mesh): from 5 s (bands at 20 k-points) to 14 s (bands at 116 k-points) on 4 vCPUs (Intel Xeon), summing to 27 s.", "Our DFT code, r²SCAN single point with band energies, 3 runs (10 atoms, 4×4×4 k-mesh): from 8 s (bands at 179 k-points) to 10 s (bands at 320 k-points) on 16 vCPUs (Intel Xeon), summing to 26 s.", "BoltzTraP2, band interpolation and Boltzmann transport (10 atoms, 4 bands, 299 irreducible k-points): 17 s on 4 vCPUs (AMD EPYC).", "Together these used 9.9 vCPU-minutes."]}}